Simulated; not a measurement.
{"formula": "C18H18N8NiO2", "space_group": "P-1", "property": "orbital make-up of the electronic states", "method": {"name": "r²SCAN+rVV10, with Löwdin's projections of the states", "program": "our DFT code", "known_error": "In our tests on 61 crystals, our DFT code and VASP agreed within 0.05 eV on a centre and 1 point on a share nine times in ten, but another choice of orbitals often changes a share by 10 to 60% of itself, and typically moves a centre by 0.1 eV, or by 0.3 for an early metal's d and 0.7 for a metal's p."}, "notes": ["Our DFT code projects the states on free atoms' orbitals, made orthogonal by Löwdin's method, and our own script averages over energy, so counts and shares are approximate.", "A shell's centre is the mean energy of the middle 80% of its filled states, over all its element's atoms, and its marks are the means around their 10% and 90% points. Its count includes its share of the bonds, so a formally empty shell has one too.", "Energies are from the valence-band top, and states are counted down to −12 eV. A shell may have gaps between its marks, so its centre is a mean and needn't be a level. Weight in a distant band can pull a mark far out, and the centre too.", "The shares of the highest filled and the lowest empty state are means over any states that are degenerate with them. Those within 0.3 eV can differ, since a flatter band nearby can outweigh that state.", "The rest of the states lies in shells that aren't named, such as most elements' outer s, or in no orbital, as between the atoms. Most metals' empty p shells aren't projected on, so their neighbours' counts and shares take in part of that weight.", "The remaining notes are on the crystal's structure and ground state.", "Without a U, the gap in r²SCAN+rVV10 of a compound with moments on an open d shell can be several times too narrow.", "r²SCAN+rVV10 can choose the wrong magnetic order, or give one to a crystal that really has none."], "caution": "Some of these results are doubtful; see the notes after them.", "structure": {"cell": {"a": 7.985, "b": 8.918, "c": 8.279, "alpha": 105.8, "beta": 105.05, "gamma": 116.96}, "sites": [["Ni", "1a", 0, 0, 0], ["C", "2i", 0.0915, 0.3723, 0.3148], ["C", "2i", 0.1036, 0.9134, 0.3378], ["C", "2i", 0.1125, 0.7157, 0.8555], ["C", "2i", 0.2746, 0.4181, 0.2718], ["C", "2i", 0.3287, 0.923, 0.5841], ["C", "2i", 0.3944, 0.5035, 0.8132], ["C", "2i", 0.3833, 0.3568, 0.6864], ["C", "2i", 0.4265, 0.3162, 0.1059], ["C", "2i", 0.4497, 0.6033, 0.3565], ["O", "2i", 0.1913, 0.9065, 0.9693], ["N", "2i", 0.0375, 0.9649, 0.2381], ["N", "2i", 0.1507, 0.8392, 0.4398], ["N", "2i", 0.2643, 0.2765, 0.1472], ["N", "2i", 0.4811, 0.9803, 0.7152], ["H", "2i", 0.0665, 0.2743, 0.3759], ["H", "2i", 0.1266, 0.5018, 0.4187], ["H", "2i", 0.0892, 0.6362, 0.9376], ["H", "2i", 0.2283, 0.7145, 0.8088], ["H", "2i", 0.2466, 0.2138, 0.6231], ["H", "2i", 0.2686, 0.4782, 0.8527], ["H", "2i", 0.3089, 0.9528, 0.0898], ["H", "2i", 0.4539, 0.7142, 0.4567], ["H", "2i", 0.4076, 0.1978, 0.0015]], "relaxed_in": "r²SCAN+rVV10", "starting_structure": "a measured one from the Crystallography Open Database"}, "values": {"filled_shells": {"Ni 3d": {"electrons_per_atom": 8.3, "centre_eV": -1.58, "lower_mark_eV": -4.7, "upper_mark_eV": -0.4}, "C 2p": {"electrons_per_atom": 2.7, "centre_eV": -5.44, "lower_mark_eV": -10.1, "upper_mark_eV": -2.0}, "O 2p": {"electrons_per_atom": 4.8, "centre_eV": -4.93, "lower_mark_eV": -9.0, "upper_mark_eV": -1.5}, "N 2p": {"electrons_per_atom": 3.8, "centre_eV": -4.22, "lower_mark_eV": -9.5, "upper_mark_eV": -1.1}, "H 1s": {"electrons_per_atom": 0.7, "centre_eV": -6.19, "lower_mark_eV": -10.6, "upper_mark_eV": -3.0}}, "shares_within_0.3_eV_of_the_valence_band_top_percent": {"Ni 3d": 37, "N 2p": 36, "C 2p": 8, "O 2p": 5, "H 1s": 3, "the rest": 11}, "shares_within_0.3_eV_of_the_conduction_band_bottom_percent": {"C 2p": 49, "Ni 3d": 25, "N 2p": 18, "O 2p": 1, "H 1s": 1, "the rest": 6}, "shares_of_the_highest_filled_state_percent": {"N 2p": 39, "Ni 3d": 35, "C 2p": 8, "O 2p": 4, "H 1s": 2, "the rest": 11}, "shares_of_the_lowest_empty_state_percent": {"C 2p": 68, "N 2p": 25, "H 1s": 1, "the rest": 6}, "other_spins_edge_below_the_valence_band_top_eV": 0.38, "other_spins_edge_above_the_conduction_band_bottom_eV": 0.02, "top_and_bottom_have_opposite_spins": false}, "ground_state": {"method": "r²SCAN+rVV10", "program": "our DFT code", "energy_above_hull_meV_per_atom": 233, "magnetic_order": "ferromagnetic", "kind_of_order_is_decided_in_this_method": false}, "notes_on_the_results": {"notes": ["What a shell has below the lowest energy that is counted, as in the 2s bands of N, O and F, is left out, so its count can be short. That limit may run through a band here, so the marks and centres of C 2p and H 1s may depend on it.", "The remaining notes are on the crystal's structure and ground state.", "Its volume ends 8% smaller and its cell's c ends 7% shorter than in the measured structure from which it began. The calculation leaves out thermal and zero-point expansion.", "The magnetic order is undecided, since the lowest states are too close to rank with confidence. The spins lie 8.0 Å or more apart and hardly couple, so they would be paramagnetic at all but the lowest temperatures."]}, "run_times": {"this_property": ["Our DFT code, r²SCAN+rVV10 single point with density of states (47 atoms, 4×4×4 k-mesh, 8×8×8 k-mesh for the density of states, spin-polarised): 14 min on 16 vCPUs (Intel Xeon)."]}}